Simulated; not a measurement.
{"formula": "LaSb0.244P0.756", "space_group": "Fm-3m", "property": "random alloy", "of": {"alloy": "LaSb1-xPx", "x": 0.756}, "method": {"name": "r²SCAN+rVV10 on a special quasirandom cell of 90 atoms, at 0 K and without the entropy of mixing; the gap is HSE06's without spin–orbit coupling, self-consistent on one k-point, plus what a dense mesh adds in the end members, and with degenerate band edges averaged", "program": "The DFT code, and icet 4.0 for the arrangement", "known_error": "In our tests HSE06 closed several narrow gaps, of up to 0.3 eV, and an optical one of 0.75 eV. A zero can also be false where the real crystal has a lower symmetry."}, "notes": ["The distances are means over each shared site's 6 nearest atoms."], "structure": {"cell": {"a": 6.169}, "sites": [["La", "4a", 0, 0, 0], [{"Sb": 0.244, "P": 0.756}, "4b", 0.5, 0.5, 0.5]], "relaxed_in": "r²SCAN+rVV10", "starting_structure": "one between the relaxed LaSb and LaP, both begun in the structure of LaSb, which is a measured one from the Crystallography Open Database"}, "values": {"band_gap_eV": 0, "band_gap_with_spin_orbit_eV": null, "bowing_at_this_x_eV": null, "end_members_gaps_in_this_structure_eV": {"LaP": 0.12}, "mixing_energy_meV_per_atom": 35.2, "interaction_parameter_eV_per_shared_site": 0.381, "formation_energy_eV_per_atom": -1.711, "density_g_per_cm3": 5.43, "volume_Å3_per_atom": 29.35, "volume_above_vegards_law_percent": 0.1, "mean_nearest_neighbour_distances_Å": {"La–Sb": 3.18, "La–P": 3.06}}, "ground_state": {"method": "r²SCAN+rVV10", "program": "dft", "energy_above_hull_meV_per_atom": 35}, "notes_on_the_results": {"notes": ["The gap with spin–orbit coupling has no value, since the coupling may have inverted r²SCAN+rVV10's bands, whose gap is 0.00 eV without it. Taken as it stands, the coupling's change of −0.10 eV would give −0.20 eV.", "The bowing has no value, since LaSb has no gap in this structure.", "The structure is the supercell's average, in LaSb's symmetry, and the atoms lie up to 0.26 Å from its sites. A learned potential took the relaxation's first steps, and DFT finished it.", "The formation energy is relative to double hcp La, black P (measured enthalpies usually start from red P or else from white P, which lies higher) and rhombohedral Sb."]}, "run_times": {"this_property": ["r²SCAN+rVV10 single point, 4 runs (2 atoms): from 2 s (9×9×9 k-mesh, light settings) to 5 s (9×9×9 k-mesh, spin-polarised, light settings) on 4 vCPUs (AMD EPYC), summing to 13 s.", "r²SCAN+rVV10 relaxation, 2 runs (2 atoms): 4 s (15×15×15 k-mesh, 2 steps) and 5 s (11×11×11 k-mesh, 4 steps) on 4 vCPUs (AMD EPYC).", "r²SCAN+rVV10 single point with band energies, 3 runs (2 atoms, 9×9×9 k-mesh): from 3 s (bands at 108 k-points) to 4 s (bands at 332 k-points) on 4 vCPUs (AMD EPYC), summing to 10 s.", "r²SCAN+rVV10 single point with density of states (2 atoms, 2,000 k-points): 3 s on 4 vCPUs (AMD EPYC).", "r²SCAN+rVV10+SOC single point with density of states (2 atoms, 2,000 k-points): 4 s on 16 vCPUs (AMD EPYC).", "r²SCAN+rVV10+SOC single point with band energies (2 atoms, 2,000 k-points, bands at 8 k-points): 6 s on 4 vCPUs (AMD EPYC).", "The learned potential PET-MAD, first guess at the structure, which DFT may not use (2 atoms): 13 s on 4 vCPUs (AMD EPYC).", "r²SCAN+rVV10 single point, 6 runs (2 atoms): from 4 s (1,024 k-points, light settings) to 10 s (360 k-points) on 4 vCPUs, summing to 37 s.", "r²SCAN+rVV10 relaxation, 2 runs (2 atoms): 8 s (12×12×12 k-mesh, 4 steps) and 11 s (16×16×16 k-mesh, 3 steps) on 4 vCPUs (AMD EPYC).", "r²SCAN+rVV10 relaxation (90 atoms, 2×2×2 k-mesh, 5 steps): 2.9 min on 16 vCPUs (AMD EPYC).", "r²SCAN+rVV10 single point with band energies, 4 runs (2 atoms): from 3 s (9×9×9 k-mesh, bands at 132 k-points) to 8 s (9×9×9 k-mesh, bands at 413 k-points) on 4 vCPUs, summing to 21 s.", "r²SCAN+rVV10 single point with band energies (90 atoms, 1 k-point, bands at 4 k-points): 44 s on 16 vCPUs (AMD EPYC).", "The learned potential PET-MAD, relaxations of the shaken end members, with the choice of their supercell (90 atoms): 35 s on 4 vCPUs (AMD EPYC).", "HSE06 single point with band energies, 3 runs (2 atoms, bands at 2 k-points): from 8 s (7×7×7 k-mesh) to 11 s (6×6×6 k-mesh) on 16 vCPUs (AMD EPYC), summing to 28 s.", "icet and the learned potential PET-MAD, search for a special quasirandom structure, and its relaxation to start DFT from (90 atoms): 49 s on 4 vCPUs (AMD EPYC).", "r²SCAN+rVV10+SOC single point with band energies (2 atoms, 45 k-points, bands at 2 k-points): 8 s on 4 vCPUs (AMD EPYC).", "r²SCAN+rVV10+SOC single point with band energies (90 atoms, 1 k-point, bands at 2 k-points): 2.5 min on 16 vCPUs (Intel Xeon).", "HSE06 single point with unfolded bands (90 atoms, 1 k-point, bands at 2 k-points): 15 min on 32 vCPUs (AMD EPYC).", "Together these used 9.9 vCPU-hours.", "Of these, the runs added for a random alloy's supercell (methods run: r²SCAN+rVV10, a learned potential, HSE06, r²SCAN+rVV10+SOC) used 9.9 vCPU-hours.", "A calculation may also rest on runs that weren't added for it.", "Its runs, timed or not, include those on its pure end members."]}}